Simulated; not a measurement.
{"formula": "Rb3PaO4", "space_group": "Cmmm", "property": "orbital make-up of the electronic states", "method": {"name": "r²SCAN, with Löwdin's projections of the states", "program": "our DFT code", "known_error": "In our tests on 61 crystals, our DFT code and VASP agreed within 0.05 eV on a centre and 1 point on a share nine times in ten, but another choice of orbitals often changes a share by 10 to 60% of itself, and typically moves a centre by 0.1 eV, or by 0.3 for an early metal's d and 0.7 for a metal's p."}, "notes": ["Our DFT code projects the states on free atoms' orbitals, made orthogonal by Löwdin's method, and our own script averages over energy, so counts and shares are approximate.", "A shell's centre is the mean energy of the middle 80% of its filled states, over all its element's atoms, and its marks are the means around their 10% and 90% points. Its count includes its share of the bonds, so a formally empty shell has one too.", "What a shell has below the lowest energy that is counted, as in the 2s bands of N, O and F, is left out, so its count can be short.", "Energies are from the valence-band top, and states are counted down to −12 eV, or −17 for Rb 4p. A shell may have gaps between its marks, so its centre is a mean and needn't be a level. Weight in a distant band can pull a mark far out, and the centre too.", "In reality the 5f states of Pa are much changed by spin–orbit coupling and by correlation, which are left out, so their figures are only a rough guide.", "The shares of the highest filled and the lowest empty state are means over any states that are degenerate with them. Those within 0.3 eV can differ, since a flatter band nearby can outweigh that state.", "The d shell of Pa is wide enough to take in part of the neighbours' states, so its weight in the filled states can be too high.", "These states are calculated without spin–orbit coupling, which would split Rb 4p.", "The remaining notes are on the crystal's structure and ground state.", "Few compounds of Pa have been made, so a missing competing phase is likelier than usual.", "Where empty 5f levels set the gap, that in r²SCAN can be far narrower than a hybrid functional's, and we haven't tested it against measurement.", "With spin–orbit coupling a gap in r²SCAN is usually too narrow, so it needn't be nearer the real one than the gap without."], "caution": "Some of these results are doubtful; see the notes after them.", "structure": {"cell": {"a": 7.66, "b": 11.605, "c": 3.668}, "sites": [["Rb", "2a", 0, 0, 0], ["Rb", "4f", 0.25, 0.25, 0.5], ["Pa", "2b", 0.5, 0, 0], ["O", "4h", 0.3088, 0, 0.5], ["O", "4i", 0, 0.3253, 0]], "relaxed_in": "r²SCAN", "starting_structure": "a calculated one from the Alexandria database"}, "values": {"filled_shells": {"Rb 4p": {"electrons_per_atom": 5.9, "centre_eV": -10.37, "lower_mark_eV": -11.7, "upper_mark_eV": -9.5}, "Pa 6d": {"electrons_per_atom": 1.7, "centre_eV": -2.49, "lower_mark_eV": -4.0, "upper_mark_eV": -1.5}, "Pa 5f": {"electrons_per_atom": 1.5, "centre_eV": -1.34, "lower_mark_eV": -2.1, "upper_mark_eV": -0.4}, "O 2p": {"electrons_per_atom": 4.9, "centre_eV": -1.65, "lower_mark_eV": -2.8, "upper_mark_eV": -0.6}}, "shares_within_0.3_eV_of_the_valence_band_top_percent": {"O 2p": 79, "Pa 5f": 9, "the rest": 12}, "shares_within_0.3_eV_of_the_conduction_band_bottom_percent": {"Pa 5f": 7, "O 2p": 4, "the rest": 89}, "shares_of_the_highest_filled_state_percent": {"O 2p": 79, "Pa 5f": 9, "the rest": 12}, "shares_of_the_lowest_empty_state_percent": {"O 2p": 5, "Pa 6d": 1, "the rest": 95}}, "ground_state": {"method": "r²SCAN", "program": "our DFT code", "energy_above_hull_meV_per_atom": 36, "magnetic_order": "none"}, "notes_on_the_results": {"notes": ["The highest energy at which Rb 4p holds most of the states is −9.36 eV, and the next band begins 6.05 eV above that.", "The rest of the states lies in shells that aren't named, such as most elements' outer s, or in no orbital, as between the atoms. At the conduction-band bottom it is so large that the named shells are a poor description. Most metals' empty p shells aren't projected on, so their neighbours' counts and shares take in part of that weight.", "The remaining notes are on the crystal's structure and ground state.", "The crystal lies 36 meV per atom above another structure of this formula, one built by analogy with a form of Rb₃PuO₄, in space group P2/c."]}, "run_times": {"this_property": ["Our DFT code, r²SCAN single point with density of states (8 atoms, 112 k-points, 1,215-point k-mesh for the density of states): 14 s on 16 vCPUs (Intel Xeon)."]}}